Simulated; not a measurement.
{"formula": "AgUI6", "space_group": "P-31m", "property": "electric field gradients and quadrupole couplings", "method": {"name": "r²SCAN+rVV10", "program": "dft", "known_error": "In our tests on 74 crystals, none a known magnet or with a U, 83 quadrupole couplings lay typically 10% from the measured ones, but small ones can be far off, and in four salts with nearly degenerate d orbitals Fe's Mössbauer splittings were mostly 1.6 to 3 times too large."}, "notes": ["The gradients are for atoms at rest. Vzz is the tensor's principal value of largest size. A coupling is the size of eQVzz/h, for the isotope's tabulated quadrupole moment Q (Stone, IAEA, INDC(NDS)-0833, 2021).", "Spin–orbit coupling is left out, which can move the gradients at and beside U and I. In our tests it moved some heavy elements' by next to nothing, and Bi's in Bi₂Se₃ by over half.", "The gradients are those of the magnetic state, whose order, uneven filling of the orbitals or slight distortion can give a site a gradient or an asymmetry that the structure's symmetry forbids. Where it makes a site's atoms differ, the largest is given. An NQR line leaves out the hyperfine field of that order, which would split it.", "The remaining notes are on the crystal's structure and ground state.", "A partly filled 5f shell has several states in r²SCAN, and a calculation can end in one that is up to 0.1 eV per atom above the lowest, with another gap and another ranking of the magnetic orders.", "The ground state's moments on uranium are the spins alone, without the orbital moments that spin–orbit coupling brings. The real moments on uranium, and their order, may be quite different, or they may vanish.", "r²SCAN puts the filled 5f levels of uranium too high and the empty ones too low, so the real gap may be much wider than r²SCAN's, as it was by 1.5 to 2 eV in our tests of three dioxides.", "r²SCAN+rVV10 can choose the wrong magnetic order, or give one to a crystal that really has none."], "caution": "The crystal's structure or ground state is in some doubt; see the notes after the results.", "values": {"sites": {"Ag": {"Vzz_1e21_V_per_m2": 1.14, "asymmetry": 0.0}, "U": {"Vzz_1e21_V_per_m2": null}, "I": {"Vzz_1e21_V_per_m2": -17.8, "asymmetry": 0.77, "Vzz_axis": "at right angles to c", "isotope": "127I", "quadrupole_coupling_size_MHz": 296, "highest_NQR_line_MHz": 81.3}}}, "structure": {"cell": {"a": 7.268, "c": 6.99}, "sites": [["Ag", "1a", 0, 0, 0], ["U", "1b", 0, 0, 0.5], ["I", "6k", 0.3299, 0, 0.258]], "relaxed_in": "r²SCAN+rVV10", "starting_structure": "a guess, made by putting other elements into another crystal's structure, and relaxing or resizing it with learned potentials"}, "ground_state": {"method": "r²SCAN+rVV10", "program": "dft", "energy_above_hull_meV_per_atom": 0, "magnetic_order": "antiferromagnetic"}, "notes_on_the_results": {"notes": ["In 10²¹ V/m², Vzz comes out as +0.97 (asymmetry 0.09) at U. That isn't given as a value, since the f shell may be partly filled, and this calculation can't be relied on for which of its orbitals are filled.", "By Löwdin's projections, I's p orbital along the axis of Vzz holds 1.80 electrons, and the two across it 1.67 each on average. These counts move charge from anions to cations, so they compare only between sites with like neighbours, and to about 0.03 electron. In our tests an imbalance of under 0.2 electron followed the gradient poorly.", "The remaining notes are on the crystal's structure and ground state.", "The ground state's band edges weren't searched for again with spin–orbit coupling, so its gap with that may be too wide."]}, "run_times": {"this_property": ["r²SCAN+rVV10 single point with electric field gradients (16 atoms, 96 k-points, spin-polarised): 66 s on 16 vCPUs (Intel Xeon).", "r²SCAN+rVV10 single point (16 atoms, 96 k-points, spin-polarised): 50 s on 16 vCPUs (AMD EPYC).", "Together these used 31 vCPU-minutes."]}}